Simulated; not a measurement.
{"formula": "Cs3TlMn2Cl8", "space_group": "P-3m1", "property": "relaxed structure and formation energy", "method": {"name": "r²SCAN+U+rVV10 (U = 1.7 eV on Mn)", "program": "our DFT code", "known_error": "On oxides and halides with a U in our tests, it missed measured formation enthalpies by 0.03 eV per atom and volumes by 2% on average. Its competing phases and elements may have used any of our builds. Put on one zero, their energies agreed within 0.13 meV per atom in nine of ten, but about one magnetic run in fifty ended in another state."}, "notes": ["A learned potential took the relaxation's first steps, and DFT finished it. No distortion of lower symmetry was looked for, except any that an order of spins or orbitals brings, so the crystal may be unstable against one.", "The values with spin–orbit coupling rest on a further run, with no atom moved and the spins started along c. All the others leave it out. In our tests on six compounds, our DFT code and VASP differed by 0.01 eV per atom on average in the coupling's effect on the formation energy.", "The hull is built from a list of measured and predicted phases of these elements, in the same method. Most of those were relaxed by a learned potential and then loosely by DFT, which in a few left the potential's cell as it was.", "The energies of the metals with a U, and of O₂, F₂ and Cl₂, each have a shift that is fitted to measured formation enthalpies.", "A label such as Cs1 counts that element's sites, in the structure's order.", "The formation energy is relative to bcc Cs, hcp Tl, Mn's fitted energy and Cl₂'s fitted energy.", "Our list of phases has no other structure of this formula, so none was compared.", "In our tests on five chlorides and bromides, the gap in r²SCAN with a U was up to 1.5 eV too narrow.", "With spin–orbit coupling a gap in r²SCAN+U+rVV10 is usually too narrow, so it needn't be nearer the real one than the gap without.", "r²SCAN+U+rVV10 can choose the wrong magnetic order, or give one to a crystal that really has none."], "structure": {"cell": {"a": 7.476, "c": 9.855}, "sites": [["Cs", "1a", 0, 0, 0], ["Cs", "2d", "1/3", "2/3", 0.385], ["Tl", "1b", 0, 0, 0.5], ["Mn", "2d", "1/3", "2/3", 0.8179], ["Cl", "2d", "1/3", "2/3", 0.0516], ["Cl", "6i", 0.1706, 0.8294, 0.7077]], "relaxed_in": "r²SCAN+U+rVV10 (U = 1.7 eV on Mn)", "before_relaxation": {"source": "a calculated one from the Alexandria database", "space_group": "P-3m1", "cell": {"a": 7.842, "c": 9.897}, "sites": [["Cs", "1a", 0, 0, 0], ["Cs", "2d", "1/3", "2/3", 0.3692], ["Tl", "1b", 0, 0, 0.5], ["Mn", "2d", "1/3", "2/3", 0.8018], ["Cl", "2d", "1/3", "2/3", 0.0333], ["Cl", "6i", 0.1751, 0.8249, 0.7011]]}}, "values": {"formation_energy_eV_per_atom": -1.828, "energy_above_hull_meV_per_atom": 81, "band_gap_eV": 4.26, "gap_is_direct": false, "least_direct_gap_eV": 4.33, "density_g_per_cm3": 3.47, "volume_Å3_per_atom": 34.07, "magnetic_order": "antiferromagnetic", "kind_of_order_is_decided_in_this_method": true, "net_moment_μB_per_formula_unit": 0.0, "formation_energy_with_spin_orbit_eV_per_atom": -1.816, "band_gap_with_spin_orbit_eV": 3.99, "dimensions_of_bonding": 3, "is_polar": false, "nearest_neighbours_Å": {"Mn–Cl": 2.3, "Tl–Cl": 3.01, "Cs–Cl": 3.29}, "neighbours": {"Cs1": "12 Cl (6 at 3.63 and 6 at 4.35 Å) [distorted CsCl₁₂ icosahedron]", "Cs2": "10 Cl (1 at 3.29, 3 at 3.81 and 6 at 3.85 Å)", "Tl": "6 Cl at 3.01 Å [TlCl₆ octahedron, angles 79 to 101°]", "Mn": "4 Cl (1 at 2.30 and 3 at 2.37 Å) [MnCl₄ tetrahedron, angles 101 to 117°]", "Cl1": "1 Mn at 2.30 Å and 4 Cs (1 at 3.29 and 3 at 4.35 Å)", "Cl2": "1 Mn at 2.37 Å, 1 Tl at 3.01 Å (Mn–Cl–Tl 164°) and 4 Cs (1 at 3.63, 1 at 3.81 and 2 at 3.85 Å)"}, "lowest_mixture_of_other_formulas": [{"formula": "Cs2MnCl4", "space_group": "I4/mmm", "share_of_atoms": 0.5, "formation_energy_eV_per_atom": -2.071, "structure_is_from": "the Materials Project"}, {"formula": "CsMnCl3", "space_group": "R-3m", "share_of_atoms": 0.357, "formation_energy_eV_per_atom": -1.982, "structure_is_from": "the Materials Project"}, {"formula": "TlCl", "space_group": "Pm-3m", "share_of_atoms": 0.143, "formation_energy_eV_per_atom": -1.158, "structure_is_from": "the Materials Project"}], "energy_above_that_mixture_meV_per_atom": 81}, "notes_on_the_results": {"notes": ["Through its 6 Cl, Tl shares corners with 6 Mn. Through its 4 Cl, Mn shares corners with 3 Tl. That count leaves out Cs.", "Occupations of the d shells' natural orbitals, out of 1 for each spin, with U = 1.7 eV on Mn: Mn, majority 1.00 × 2, 0.99 × 3 and minority 0.08 × 3, 0.03 × 2.", "The band gap is indirect, from K to L. The least direct gap lies at M."]}, "run_times": {"relaxation_and_ground_state": ["The learned potential PET-OMat, first guess at the structure, which DFT may not use (14 atoms): 10 s on 4 vCPUs (AMD EPYC).", "Our DFT code, r²SCAN+U+rVV10 single point, 7 runs (spin-polarised): from 22 s (14 atoms, 36 k-points, light settings) to 46 s (28 atoms, 9 k-points, light settings) on 4 vCPUs (Intel Xeon), summing to 3.8 min.", "Our DFT code, r²SCAN+U+rVV10 single point, 4 runs (28 atoms, spin-polarised, light settings): from 18 s (18 k-points) to 26 s (24 k-points) on 16 vCPUs (Intel Xeon), summing to 81 s.", "Our DFT code, r²SCAN+U+rVV10 relaxation, 3 runs (14 atoms, spin-polarised): from 23 s to 45 s (both of those: 100 k-points, 2 steps) on 16 vCPUs (Intel Xeon), summing to 98 s.", "Our DFT code, r²SCAN+U+rVV10 single point with band energies, 3 runs (14 atoms, spin-polarised): from 14 s (18 k-points, bands at 10 k-points) to 37 s (100 k-points, bands at 13 k-points) on 16 vCPUs (Intel Xeon), summing to 82 s.", "Our DFT code, r²SCAN+U+rVV10+SOC single point with band energies, 2 runs (14 atoms, 18 k-points): 23 s (bands at 10 k-points) and 25 s (with a search for the band edges over many further k-points) on 16 vCPUs (Intel Xeon).", "Together these used 98 vCPU-minutes."]}}